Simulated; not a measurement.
{"formula": "SrMg3Sn2", "space_group": "C2/m", "property": "orbital make-up of the electronic states", "method": {"name": "r²SCAN, with Löwdin's projections of the states", "program": "our DFT code", "known_error": "In our tests on 61 crystals, our DFT code and VASP agreed within 0.05 eV on a centre and 1 point on a share nine times in ten, but another choice of orbitals often changes a share by 10 to 60% of itself, and typically moves a centre by 0.1 eV, or by 0.3 for an early metal's d and 0.7 for a metal's p."}, "notes": ["Our DFT code projects the states on free atoms' orbitals, made orthogonal by Löwdin's method, and our own script averages over energy, so counts and shares are approximate.", "A shell's centre is the mean energy of the middle 80% of its filled states, over all its element's atoms, and its marks are the means around their 10% and 90% points. Its count includes its share of the bonds, so a formally empty shell has one too.", "Energies are from the Fermi level, and states are counted down to −17 eV. A shell may have gaps between its marks, so its centre is a mean and needn't be a level. Weight in a distant band can pull a mark far out, and the centre too.", "Densities of states are of both spins, and are converged to about 5%, except beside narrow peaks and in dips. Those at the Fermi level are averaged over about 0.1 eV, so beside a steep edge they take in its tail.", "The empty d shell of Sr is projected on for the shares, and not for the counts.", "The d shell of Sr is wide enough to take in part of the neighbours' states, so its weight at the Fermi level can be too high.", "These states are calculated without spin–orbit coupling, which would split Sn 5p."], "caution": "Some of these results are doubtful; see the notes after them.", "values": {"filled_shells": {"Sn 5s": {"electrons_per_atom": 1.7, "centre_eV": -7.58, "lower_mark_eV": -8.9, "upper_mark_eV": -3.6}, "Sn 5p": {"electrons_per_atom": 4.2, "centre_eV": -2.35, "lower_mark_eV": -4.4, "upper_mark_eV": -0.8}}, "states_at_the_fermi_level_per_eV_per_atom": 0.33, "mean_states_per_eV_per_atom_in_ranges_from_the_fermi_level": {"−1.5 to 0 eV": 0.35, "−0.3 to 0 eV": 0.23, "0 to 0.3 eV": 0.23, "0 to 1.5 eV": 0.38}, "shares_at_the_fermi_level_percent": {"Sn 5p": 35, "Sr 4d": 13, "Sn 5s": 4, "the rest": 47}, "states_at_the_fermi_level_per_eV_per_atom_of_its_element": {"Sr 4d": 0.25, "Sn 5s": 0.044, "Sn 5p": 0.34}}, "structure": {"cell": {"a": 18.131, "b": 4.645, "c": 8.779, "beta": 116.81}, "sites": [["Sr", "4i", 0.1422, 0, 0.0571], ["Mg", "4i", 0.0468, 0, 0.3879], ["Mg", "4i", 0.3161, 0, 0.5473], ["Mg", "4i", 0.4058, 0, 0.3304], ["Sn", "4i", 0.2051, 0, 0.7046], ["Sn", "4i", 0.4863, 0, 0.8231]], "relaxed_in": "r²SCAN", "starting_structure": "a calculated one from the Alexandria database"}, "ground_state": {"method": "r²SCAN", "program": "our DFT code", "energy_above_hull_meV_per_atom": 51, "magnetic_order": "none"}, "notes_on_the_results": {"notes": ["Within 1.5 eV of the Fermi level the density of states, per eV and atom and averaged over about 0.1 eV, is highest (0.65) at the lower end of that range. Within 1.5 eV of the Fermi level it is lowest (0.14) at +0.30 eV.", "The rest of the states lies in shells that aren't named, such as most elements' outer s, or in no orbital, as between the atoms. At the Fermi level it is so large that the named shells are a poor description. Most metals' empty p shells aren't projected on, so their neighbours' counts and shares take in part of that weight.", "The remaining notes are on the crystal's structure and ground state.", "Another structure of this formula, one from Alexandria in space group C2/m too but with its atoms arranged differently, lies 16 meV per atom below the crystal."]}, "run_times": {"this_property": ["Our DFT code, r²SCAN single point with density of states, 2 runs (12 atoms, 320 k-points, 2,025-point k-mesh for the density of states): 74 s to 2.1 min each on 16 vCPUs.", "Of these, the runs added for the analysis of the shells (methods run: r²SCAN) used 20 vCPU-minutes.", "Of these, the runs added for the analysis of the Fermi level (methods run: r²SCAN) used 33 vCPU-minutes.", "A calculation may also rest on runs that weren't added for it."]}}